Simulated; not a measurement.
{"formula": "Hf4RuCu", "space_group": "P4/mmm", "property": "optical response and colour of a metal", "method": {"name": "r²SCAN", "program": "dft", "known_error": "In our tests on 21 metals, its reflectance near 633 nm missed the measured one by 4 percentage points in the median, but by 19 to 28 in copper, TiN and AuAl₂, and in an earlier test by 38 in VN."}, "notes": ["The spectrum is that of independent particles, without local fields or spin–orbit coupling. The free electrons' damping isn't calculated, but taken as 0.1 eV. The transitions between bands are smeared by 0.1 eV, and their lifetimes, which would smooth peaks and dips, are left out.", "A reflectance is a flat surface's at normal incidence, and the colour is that of its mirror reflection in daylight. They and ε are means over polarisations. The film is free-standing and has that mean ε, and the sunlight is AM1.5G. The sphere is far smaller than the wavelength, and a value for a range is a mean over photon energy.", "The lowest plasmon is taken as the first energy at which ε₁ rises through zero with an ε₂ under 2, or under 5 if that zero is sharp. The strongest peak of energy loss can lie far higher. Over 8 eV ε₁ often grazes zero, so the plasmon can be many eV wide, and another zero could have counted. Its energy hasn't been tested against measurement."], "values": {"unscreened_plasma_energy_of_free_electrons_eV": 4.15, "least_unscreened_plasma_energy_over_polarisations_eV": 2.73, "polarisation_of_plasmon_and_onset": "across c", "lowest_plasmon_eV": 16.76, "interband_onset_eV": null, "reflectance_percent": {"450 nm": 51, "550 nm": 49, "633 nm": 53, "650 nm": 54}, "permittivity_at_633_nm": {"ε1": 0.73, "ε2": 20}, "interband_ε2": {"0.5 eV": 48, "0.75 eV": 35, "1 eV": 28, "1.25 eV": 27, "1.5 eV": 27, "2 eV": 19, "3 eV": 18, "5 eV": 10}, "colour_CIELAB": {"L*": 76, "a*": 2, "b*": -1, "C*": 2}, "sunlight_absorbed_by_an_opaque_piece_percent": 44, "daylight_through_a_10_nm_film_percent": 24, "width_of_hyperbolic_range_eV": 0.0, "absorption_of_a_small_sphere_in_water_um2_per_um3": {"400 to 700 nm": 13, "700 to 1350 nm": 5.2}, "mean_interband_ε2_from_800_to_2500_nm": 32}, "structure": {"cell": {"a": 3.206, "c": 10.831}, "sites": [["Hf", "2g", 0, 0, 0.3411], ["Hf", "2h", 0.5, 0.5, 0.1501], ["Ru", "1a", 0, 0, 0], ["Cu", "1d", 0.5, 0.5, 0.5]], "relaxed_in": "r²SCAN", "starting_structure": "a calculated one, made by putting other elements into a structure from the Materials Project or the Crystallography Open Database and relaxing it with the learned potential PET-OMat"}, "ground_state": {"method": "r²SCAN", "program": "dft", "energy_above_hull_meV_per_atom": 48, "magnetic_order": "none"}, "notes_on_the_results": {"notes": ["The free electrons' plasma energy is 4.15 eV (4.7 across c and 2.7 along c). The plasmon is given for light polarised across c, where the crystal conducts best. That polarisation's ε₁ first rises through zero at 1.10 eV, but with an ε₂ of 24 that is too damped to count as a plasmon. The lowest zero that is sharp, or has little loss, is the plasmon at 16.76 eV.", "For light polarised across c, the ε₂ of the transitions between bands is already over 1 at 0.3 eV, the lowest energy that is looked at, so no onset is given. A clear window, in which it stays under 1 just above the plasmon, is looked for only where the plasmon lies under 5 eV.", "At 633 nm, by axis, ε is 3.6 + 18i across c and −5.0 + 25i along c. Depending on the polarisation, it reflects 49% across c and 61% along c, a contrast of 12 points.", "The absorption of a small sphere of it in water has no strong, clear peak between 0.5 and 5 eV, but rises to 50 μm² per μm³ by 5 eV. The sphere's plasmon needs ε₁ near −3.5 and a small ε₂.", "From 1.72 eV to 3.13 eV, ε₁ is negative for one polarisation and positive for another, and that is the widest of several such stretches. But to count as hyperbolic it has to be larger in size than ε₂ in both, and no such range is 0.05 eV wide. Within that stretch it comes nearest at 1.96 eV, where ε is 3.6 + 18i across c and −4.9 + 25i along c."]}, "run_times": {"this_property": ["r²SCAN single point with independent-particle optics (6 atoms, 512 k-points, 128-point k-mesh for the optics, 129 bands, k·p interpolation between the k-points): 69 s on 4 vCPUs (AMD EPYC)."]}}